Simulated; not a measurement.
{"formula": "Cs4OsO4", "space_group": "I4/m", "property": "electric field gradients and quadrupole couplings", "method": {"name": "r²SCAN", "program": "dft", "known_error": "These runs use the DFT code's usual PAW data, as the ground state did."}, "notes": ["The gradients are for atoms at rest. Vzz is the tensor's principal value of largest size. A coupling is the size of eQVzz/h, for the isotope's tabulated quadrupole moment Q (Stone, IAEA, INDC(NDS)-0833, 2021).", "Spin–orbit coupling is left out, which can move the gradients at and beside Os. In our tests it moved some heavy elements' by next to nothing, and Bi's in Bi₂Se₃ by over half.", "We haven't compared a gradient at Os with measurement, so the known error doesn't cover it.", "The gradients are those of the magnetic state, whose order, uneven filling of the orbitals or slight distortion can give a site a gradient or an asymmetry that the structure's symmetry forbids. Where it makes a site's atoms differ, the largest is given. An NQR line leaves out the hyperfine field of that order, which would split it.", "The gradient at Os depends on how its open d shell is filled, which spin–orbit coupling, left out here, can change. In our tests on four salts of Fe with nearly degenerate d orbitals, the splittings were mostly 1.6 to 3 times too large.", "The remaining notes are on the crystal's structure and ground state.", "With spin–orbit coupling a gap in r²SCAN is usually too narrow, so it needn't be nearer the real one than the gap without.", "The magnetic orders were compared without spin–orbit coupling, which is strong on Os, and can change which is lowest.", "r²SCAN can choose the wrong magnetic order, or give one to a crystal that really has none."], "caution": "Some of these results are doubtful; see the notes after them.", "values": {"sites": {"Cs": {"Vzz_1e21_V_per_m2": 10.9, "asymmetry": 0.31, "isotope": "133Cs", "quadrupole_coupling_size_MHz": 0.907, "highest_NQR_line_MHz": 0.192}, "Os": {"Vzz_1e21_V_per_m2": 29.2, "asymmetry": 0.0, "Vzz_axis": "along c", "isotope": "189Os", "quadrupole_coupling_size_MHz": 607, "highest_NQR_line_MHz": 304}, "O": {"Vzz_1e21_V_per_m2": -1.95, "asymmetry": 0.97, "isotope": "17O", "quadrupole_coupling_size_MHz": 1.2, "highest_NQR_line_MHz": 0.32}}}, "structure": {"cell": {"a": 8.636, "c": 5.962}, "sites": [["Cs", "8h", 0.2047, 0.3941, 0], ["Os", "2a", 0, 0, 0], ["O", "8h", 0.0659, 0.7901, 0]], "relaxed_in": "r²SCAN", "starting_structure": "a calculated one from the Open Quantum Materials Database"}, "ground_state": {"method": "r²SCAN", "program": "dft", "energy_above_hull_meV_per_atom": 0, "magnetic_order": "antiferromagnetic"}, "notes_on_the_results": {"notes": ["By Löwdin's projections in the DFT code, Os's d orbitals hold 5.98 electrons, and dxy + dx²−y² − (dxz + dyz)/2 − dz² is −1.13, with z along the axis of Vzz. These counts move charge from anions to cations, so they compare only between sites with like neighbours, and to about 0.03 electron. A positive imbalance makes Vzz more positive, but uneven p orbitals, which aren't counted, often outweigh it.", "Where the asymmetry is near 1, Vzz's sign and axis say little.", "The remaining notes are on the crystal's structure and ground state.", "Without a U, the gap in r²SCAN of a compound with moments on an open d shell can be several times too narrow."]}, "run_times": {"this_property": ["r²SCAN single point with electric field gradients (18 atoms, 128 k-points, spin-polarised): 36 s on 16 vCPUs (Intel Xeon).", "r²SCAN single point (18 atoms, 128 k-points, spin-polarised): 61 s on 16 vCPUs (Intel Xeon).", "Together these used 26 vCPU-minutes."]}}